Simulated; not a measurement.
{"formula": "Zn2SnSiP4", "space_group": "I-4", "property": "point defect", "of": {"defect": "Sn on Zn's site", "site": ["Zn", "2a", 0, 0, 0]}, "method": {"name": "r²SCAN supercell at one k-point, searched from several starting structures in PBEsol, corrected for its size, and set against HSE06's band edges", "program": "VASP 6.6.1, with our DFT code for the band edges and the permittivity, and pydefect 0.10.1 for the correction", "known_error": "This sort of defect wasn't checked systematically, but donors' levels deeper than 0.1 eV were 0.4 eV from measured ones on average, and anion vacancies' 0.6 eV; formation energies were 0.5 eV off for Schottky and Frenkel pairs, nearly all in halides, and a like calculation of neutral oxygen vacancies was 0.8 eV off."}, "notes": ["The remaining notes are on the crystal's structure and ground state.", "The gap in r²SCAN is typically 20 to 30% too narrow, by our tests."], "caution": "Some of these results are doubtful; see the notes after them.", "values": {"host_band_gap_eV": 1.95, "stable_charges": [2, 1, 0], "transition_levels": [{"charges": "+2/+1", "above_valence_band_eV": 1.45, "below_conduction_band_eV": 0.5}, {"charges": "+1/0", "above_valence_band_eV": 1.59, "below_conduction_band_eV": 0.35}], "formation_energy_with_fermi_level_at_valence_band_top_eV": {"+2": -0.9, "+1": 0.55, "0": 2.14, "-1": 4.26, "-2": 6.22, "-3": 8.73}, "formation_energy_with_fermi_level_in_mid_gap_eV": 1.05, "growth_for_these_energies": {"favours_the_defect": "most", "chemical_potentials_from_elements_at_0_K_eV": {"Sn": 0.0, "Zn": -0.89}, "in_equilibrium_with": ["the phases into which the crystal would decompose, in its place", "solid ZnSnP₂ from the Materials Project", "solid SnP from our own calculations"]}, "opposite_growth": {"chemical_potentials_from_elements_at_0_K_eV": {"Sn": -0.1, "Zn": -0.2}, "in_equilibrium_with": ["the phases into which the crystal would decompose, in its place", "solid ZnSnP₂ from the Materials Project", "solid ZnP₂ from the Materials Project", "solid Zn₃P₂ from the Materials Project"], "adds_to_formation_energy_eV": 0.8}, "unpaired_electrons": {"+2": 0, "+1": 1, "0": 0}, "capture_of_a_carrier": {"charge_before": 1, "captures": "hole", "zero_phonon_line_eV": 1.45, "relaxation_energy_eV": 0.24, "mean_phonon_energy_meV": 34, "huang_rhys_factor": 7.0, "classical_barrier_to_nonradiative_capture_eV": 1.52, "emission_peak_if_radiative_eV": 1.21, "emission_width_at_300_K_eV": 0.28}}, "structure": {"cell": {"a": 5.512, "c": 10.9}, "sites": [["Zn", "2a", 0, 0, 0], ["Zn", "2c", 0, 0.5, 0.25], ["Sn", "2b", 0, 0, 0.5], ["Si", "2d", 0, 0.5, 0.75], ["P", "8g", 0.2284, 0.2482, 0.8667]], "relaxed_in": "r²SCAN", "starting_structure": "a calculated one from the Open Quantum Materials Database"}, "ground_state": {"method": "r²SCAN", "program": "our DFT code", "energy_above_hull_meV_per_atom": 9, "magnetic_order": "none"}, "notes_on_the_results": {"notes": ["Charges from +2 to −4 were calculated, in a supercell of 48 atoms whose images lie 10.3 Å apart. There, at one mean-value k-point, away from Γ, VASP relaxed 25 defect structures with PBEsol, and then, with r²SCAN, the best at each charge that the defect held. A relaxation stops, often at its first step in the second functional, once it is predicted to gain under 4 meV more in the first or 8 meV in the second, and that gain is counted. One that runs out of steps may have up to 50 meV left. The size correction (after Kumagai and Oba) uses a static permittivity of 12.1. Of two sites it is on the one that is lowest at a charge of +2, by 0.00 eV in PBEsol. Its other charges were started only there, and on another site its levels may differ.", "Aligned by the mean electrostatic potential, HSE06's valence-band top lies 0.30 eV below r²SCAN's, and its conduction-band bottom 0.17 eV above r²SCAN's, whose gap is 1.48 eV with the supercell's settings. These values leave out spin–orbit coupling, which narrows the ground state's gap by 0.02 eV. Unless it is said below, a deep level stays put while those edges move, so its depth changes by that edge's shift.", "No negative state was found to be stable in the gap (though the crossing (0/−1) lies only 0.16 eV inside the conduction band).", "At a charge of +2, it has 4 P at 2.49 Å, where Zn had 4 P at 2.36 Å. At a charge of +1, with one unpaired electron and 67% of the atoms' spin on one Sn and three P, it has 4 P at 2.55 to 2.57 Å, where Zn had 4 P at 2.36 Å. At a charge of 0, it has 4 P at 2.59 to 2.70 Å, where Zn had 4 P at 2.36 Å, and lies 0.5 Å off the site.", "At a charge of −2 it or the atoms near it can rearrange, but the best such structure that was found misses being stable by 0.18 eV where it comes nearest: it has 4 P at 2.64 to 2.97 Å and 1 Sn at 2.97 Å, where Zn had 4 P at 2.36 Å, and lies 0.8 Å off the site, and one P atom has moved 1.3 Å away from the defect's site, and two P have formed a bond of 2.43 Å.", "These energies put the crystal 9 meV per atom above its competing phases of other formulas, which is within the functional's error, so it is taken as level with them, which narrows the chemical potentials' range or fixes them.", "At a charge of +1 the defect can capture a hole from the valence-band top, which frees 1.45 eV. The atoms then move, by 2.3 amu^½ Å in mass-weighted distance, and give 0.24 eV to phonons, so the emission peaks at 1.21 eV. Of that relaxation, 0.04 eV is the correction for the cell's size, mostly for the ions' polarisation beyond it. The motion and its forces are only those within the cell. By the forces that set off that motion, the phonons' mean energy is 34 meV, and so the Huang–Rhys factor is 7.0. That makes the band 0.21 eV wide at half its height in the cold, and 0.28 eV at 300 K. The two states' parabolas cross 1.5 eV up, which is the classical barrier to capture without light. Any error in HSE06's gap passes into these energies. Stiff modes rule the phonons' mean energy, so the Huang–Rhys factor is a lower bound. In our tests in GaN, this method's emission peaks were 0.15 to 0.9 eV too low.", "These numbers aren't settled, and are only for information. With the Fermi level at the valence-band top, the formation energy came out at 11.47 eV at a charge of −4.", "With the Fermi level less than 0.45 eV above the valence-band top its energy is below zero, so it would form until it had pushed the Fermi level back.", "The charge +1 is stable by only 0.08 eV, which is within this method's error, so it may not be stable at all. Only the nearest neighbours are listed, so longer bonds may be left out."]}, "run_times": {"this_property": ["Our DFT code, r²SCAN single point (8 atoms, 4×4×4 k-mesh): 6 s on 4 vCPUs (Intel Xeon 6975P-C).", "Our DFT code, HSE06 single point with band energies (8 atoms, 5×5×5 k-mesh, bands at 6 k-points): 51 s on 16 vCPUs (AMD EPYC).", "Our DFT code, r²SCAN single point with band energies (8 atoms, 128 k-points, bands at 4 k-points): 5 s on 4 vCPUs (Intel Xeon 6975P-C).", "Our DFT code, r²SCAN DFPT Γ-point phonons, permittivity and Born charges with their ground state (8 atoms, 5×5×5 k-mesh, further k-points of its own for the field's response): 18 s on 16 vCPUs (AMD EPYC).", "pydefect, finite-size charge corrections, 32 runs: 2 to 3 s each on 4 vCPUs (AMD EPYC), summing to 74 s.", "Its runs, timed or not, include those on the perfect crystal, and any on an element, but not those behind its hull of competing phases."]}}